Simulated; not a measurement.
{"formula": "MgCdS2", "space_group": "P-4m2", "property": "surface energy and band edges", "of": {"face": "(0 0 1)", "terminations": ["half a plane of Cd, with S at 1.51 Å and Cd at 3.01 Å beneath it as cut", "half a plane of Cd, with S at 1.51 Å and Mg at 2.87 Å beneath it as cut"]}, "method": {"name": "r²SCAN on a slab, with HSE06 for the band edges that are marked so", "program": "dft", "known_error": "In our tests on ten faces, ionisation energies were on average 0.4 eV off in HSE06 and 0.8 in r²SCAN, and up to 1.1 and 1.7 too low (MgO), and seven faces' affinities 0.3 and 0.4 eV off on average, and up to 0.9 and 1.2; the surface energy is untested."}, "notes": ["The cut leaves half of one plane on each side, and a face that ends in a whole plane can have very different values.", "The cut breaks 12.0 Cd–S (2.54 Å) bonds per nm², for the two new faces together.", "The slab's two sides differ, so its energy and stress are their means, and any pair of numbers is in the order of the terminations.", "The slab is bare and stoichiometric. A learned potential (PET-OMat) chose its cut and starting positions, from which r²SCAN relaxed it, with its middle held. A reconstruction may have been missed.", "The remaining notes are on the crystal's structure and ground state.", "The gap in r²SCAN is typically 20 to 30% too narrow, by our tests."], "caution": "Some of these results are doubtful; see the notes after them.", "structure": {"cell": {"a": 4.084, "c": 11.513}, "sites": [["Mg", "2g", 0, 0.5, 0.1194], ["Cd", "2g", 0, 0.5, 0.6309], ["S", "1a", 0, 0, 0], ["S", "1d", 0, 0, 0.5], ["S", "2f", 0.5, 0.5, 0.2376]], "relaxed_in": "r²SCAN", "starting_structure": "a calculated one from the Alexandria database", "slab": {"atoms": 32, "thickness_A": 23.0, "surface_cell": {"a": 5.78, "b": 5.78, "gamma": 90.0}}}, "values": {"mean_surface_energy_J_per_m2": 0.67, "ionisation_energy_eV": [6.0, 6.05], "electron_affinity_eV": [3.52, 3.57], "ionisation_energy_hse06_eV": [6.35, 6.39], "electron_affinity_hse06_eV": [3.34, 3.39], "mean_tensile_surface_stress_averaged_over_directions_N_per_m": -0.2, "outer_atoms_move_out_from_slab_middle_A": [{"Cd": -1.17}, {"Cd": -1.14}]}, "ground_state": {"method": "r²SCAN", "program": "dft", "energy_above_hull_meV_per_atom": 19, "magnetic_order": "none"}, "notes_on_the_results": {"notes": ["Relaxing moves Cd atoms by up to 1.2 Å, so the values are of a face that has rearranged, and may no longer end as it was cut."]}, "run_times": {"this_property": ["The learned potential PET-OMat, first guess at the structure, which DFT may not use (8 atoms): 9 s on 4 vCPUs (AMD EPYC).", "The learned potential PET-OMat, screening and relaxations of candidate slabs, 3 runs (at most 128 atoms): from 20 s (1 face) to 5.3 min (14 faces) on 16 vCPUs (AMD EPYC), summing to 6.0 min.", "r²SCAN single point, 4 runs (cell with vacuum): from 16 s (40 atoms, 10 k-points) to 63 s (72 atoms, 8 k-points) on 16 vCPUs (AMD EPYC), summing to 2.1 min.", "r²SCAN single point, 10 runs: from 12 s (8 atoms, 60 k-points) to 83 s (32 atoms, 16 k-points, cell with vacuum) on 4 vCPUs (Intel Xeon), summing to 6.5 min.", "r²SCAN relaxation in a fixed cell, 5 runs (cell with vacuum): from 20 s (32 atoms, 9 k-points, 5 steps) to 40 s (48 atoms, 3 k-points, 5 steps) on 16 vCPUs, summing to 2.4 min.", "r²SCAN relaxation in a fixed cell (16 atoms, 9 k-points, cell with vacuum, 4 steps): 25 s on 4 vCPUs (Intel Xeon).", "r²SCAN single point with band energies, 3 runs (cell with vacuum): from 46 s (32 atoms, 16 k-points, bands at 24 k-points) to 2.7 min (72 atoms, 8 k-points, bands at 18 k-points) on 16 vCPUs (Intel Xeon), summing to 4.5 min.", "r²SCAN single point with band energies, 2 runs (8 atoms, bands at 1 k-point): 8 s (36 k-points) and 12 s (50 k-points) on 4 vCPUs (Intel Xeon).", "HSE06 single point, 4 runs: from 11 s (8 atoms, 50 k-points) to 2.4 min (48 atoms, 3 k-points, cell with vacuum) on 16 vCPUs, summing to 3.8 min.", "Together these used 5.5 vCPU-hours.", "These runs were for 3 cuts of its faces together."]}}